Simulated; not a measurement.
{"formula": "ZnAl", "space_group": "P4/nmm", "property": "Bader charges", "method": {"name": "r²SCAN, with Bader's analysis of the density", "program": "our DFT code", "known_error": "In our tests on over 100 crystals, our DFT code's and VASP's mean charges of an element differed by 0.01 e in the median, and by about 0.3 e at most, in perchlorates, where our DFT code's match a calculation with all the electrons."}, "notes": ["A Bader charge is not an oxidation state: in a salt it's usually smaller, and in an alloy it also counts how the atoms share the space.", "Our own script averages the atoms' charges, and gives any maximum of the density on a bond between two like atoms of a non-metal or metalloid to those atoms.", "Electrons between the atoms, as in an electride, count as an atom's unless the density has a maximum there."], "values": {"mean_charges_e": {"Zn": -0.29, "Al": 0.29}, "mean_basin_volumes_Å3": {"Zn": 15.7, "Al": 14.7}}, "structure": {"origin_choice": 2, "cell": {"a": 2.792, "c": 7.773}, "sites": [["Zn", "2c", 0.25, 0.25, 0.1188], ["Al", "2c", 0.25, 0.25, 0.6326]], "relaxed_in": "r²SCAN", "starting_structure": "a calculated one from the Alexandria database"}, "ground_state": {"method": "r²SCAN", "program": "our DFT code", "energy_above_hull_meV_per_atom": 22, "magnetic_order": "none"}, "run_times": {"this_property": ["Our DFT code, r²SCAN single point with Bader charges (4 atoms, 3,468 k-points): 13 s on 4 vCPUs (AMD EPYC)."]}}